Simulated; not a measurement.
{"formula": "Sn4SbSe3", "space_group": "I4/mmm", "property": "optical response and colour of a metal", "method": {"name": "r²SCAN+rVV10", "program": "dft", "known_error": "In our tests on 21 metals, its reflectance near 633 nm missed the measured one by 4 percentage points in the median, but by 19 to 28 in copper, TiN and AuAl₂, and in an earlier test by 38 in VN."}, "notes": ["The spectrum is that of independent particles, without local fields or spin–orbit coupling. The free electrons' damping isn't calculated, but taken as 0.1 eV. The transitions between bands are smeared by 0.1 eV, and their lifetimes, which would smooth peaks and dips, are left out.", "A reflectance is a flat surface's at normal incidence, and the colour is that of its mirror reflection in daylight. They and ε are means over polarisations. The film is free-standing and has that mean ε, and the sunlight is AM1.5G. The sphere is far smaller than the wavelength, and a value for a range is a mean over photon energy.", "The lowest plasmon is taken as the first energy at which ε₁ rises through zero with an ε₂ under 2, or under 5 if that zero is sharp. The strongest peak of energy loss can lie far higher. Over 8 eV ε₁ often grazes zero, so the plasmon can be many eV wide, and another zero could have counted. Its energy hasn't been tested against measurement."], "values": {"unscreened_plasma_energy_of_free_electrons_eV": 3.52, "least_unscreened_plasma_energy_over_polarisations_eV": 2.64, "polarisation_of_plasmon_and_onset": "across c", "lowest_plasmon_eV": 15.43, "interband_onset_eV": null, "reflectance_percent": {"450 nm": 68, "550 nm": 64, "633 nm": 62, "650 nm": 62}, "permittivity_at_633_nm": {"ε1": -0.71, "ε2": 33}, "interband_ε2": {"0.5 eV": 38, "0.75 eV": 35, "1 eV": 39, "1.25 eV": 44, "1.5 eV": 44, "2 eV": 33, "3 eV": 17, "5 eV": 3.7}, "plasmonic_quality_−ε1/ε2_at_633_nm": 0.02, "colour_CIELAB": {"L*": 84, "a*": -1, "b*": -3, "C*": 3}, "sunlight_absorbed_by_an_opaque_piece_percent": 36, "daylight_through_a_10_nm_film_percent": 12, "width_of_hyperbolic_range_eV": 0.0, "absorption_of_a_small_sphere_in_water_um2_per_um3": {"400 to 700 nm": 9.7, "700 to 1350 nm": 3.1}, "mean_interband_ε2_from_800_to_2500_nm": 40}, "structure": {"cell": {"a": 5.992, "c": 12.119}, "sites": [["Sn", "4c", 0, 0.5, 0], ["Sn", "4e", 0, 0, 0.2523], ["Sb", "2a", 0, 0, 0], ["Se", "2b", 0, 0, 0.5], ["Se", "4d", 0, 0.5, 0.25]], "relaxed_in": "r²SCAN+rVV10", "starting_structure": "a calculated one from the Alexandria database"}, "ground_state": {"method": "r²SCAN+rVV10", "program": "dft", "energy_above_hull_meV_per_atom": 60, "magnetic_order": "none"}, "notes_on_the_results": {"notes": ["The free electrons' plasma energy is 3.52 eV (3.9 across c and 2.6 along c). The plasmon is given for light polarised across c, where the crystal conducts best. That polarisation's ε₁ first rises through zero at 0.54 eV, but with an ε₂ of 44 that is too damped to count as a plasmon. The lowest zero that is sharp, or has little loss, is the plasmon at 15.43 eV.", "Up to 8 eV, the mean ε₂ of the transitions between bands has local peaks of 44 at 1.4 eV and 4.7 at 7.0 eV. For light polarised across c, the ε₂ of the transitions between bands is already over 1 at 0.3 eV, the lowest energy that is looked at, so no onset is given. A clear window, in which it stays under 1 just above the plasmon, is looked for only where the plasmon lies under 5 eV.", "At 633 nm, by axis, ε is 0.97 + 30i across c and −4.1 + 38i along c. Depending on the polarisation, it reflects 60% across c and 65% along c, a contrast of 5 points.", "The absorption of a small sphere of it in water has no strong, clear peak between 0.5 and 5 eV, but rises to 138 μm² per μm³ by 5 eV. The sphere's plasmon needs ε₁ near −3.5 and a small ε₂.", "From 1.70 eV to 2.06 eV, ε₁ is negative for one polarisation and positive for another, and that is the widest of several such stretches. But to count as hyperbolic it has to be larger in size than ε₂ in both, and no such range is 0.05 eV wide. Within that stretch it comes nearest at 1.74 eV, where ε is 1.7 + 32i across c and −3.1 + 51i along c."]}, "run_times": {"this_property": ["r²SCAN+rVV10 single point with independent-particle optics (8 atoms, 288 k-points, 144-point k-mesh for the optics, 120 bands, k·p interpolation between the k-points): 2.0 min on 4 vCPUs (Intel Xeon)."]}}